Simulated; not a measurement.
{"step": "MoH2(Cp)* → MoH2* + (Cp)*", "abbreviations": {"Cp": "cyclopentadienyl, C5H5"}, "face": "Mo(110)", "about": "Part of a network of reactions for the thermal atomic layer deposition of Mo on itself. The slab was cut from the crystal at rev-vdW-DF2's lattice (a = 3.149 Å), and is 6.7 Å thick, with its lowest 50% of atoms held. In rev-vdW-DF2's tests of this slab with Cl, CO and an adatom, a finer k-mesh than the energies' moved an energy of adsorption by up to 0.03 eV (1.5%), a wider cell (where the site was the same) by 0.02 eV (0.8%), and more held layers by 0.02 eV (0.9%), where the percentages are of those energies' mean size. ", "method": "Plane-wave PAW DFT in our DFT code. rev-vdW-DF2 made the structures and vibrations, from starts that learned potentials proposed, and r²SCAN+rVV10, optB88-vdW and RPBE are single points on those structures. optB88-vdW is close kin to rev-vdW-DF2, so their agreement shows little, and RPBE has no dispersion, so it binds large fragments too weakly. A star marks what is adsorbed. Each fragment is alone in its cell on a clean face, where a film that grows is crowded and rough. Energies are electronic, with no zero-point energy unless they say so. The slab is Mo64, with its lowest 32 atoms held, in a cell of 1.12 nm² by 25 Å, with a dipole correction. Its k-mesh is 2×2 shifted for structures and 3×3 for energies, which are extrapolated from a Gaussian smearing of 0.2 eV. Each energy had a search for lower electronic states. rev-vdW-DF2's also tested for a magnet, and the other methods have spin only where it found one. Wavenumbers are with the slab held still, so by the reduced mass the stretch of a bond to one of its atoms is too low, by up to about half where that atom is much the lighter. Reactants and products are each at their lowest found, and apart, from runs that aren't among those timed here. Atoms count as bonded within 1.22 times the sum of their covalent radii plus 0.1 Å, and hollows of different stacking aren't told apart.", "search": "The learned potential PET-MAD began 64 scans, and refined the lowest, which it also tried at 24 other places. Another learned potential climbed from 32 copies of the lowest tops. DFT tried 2 of the lowest paths, and a lower one may exist. Moves between sites and conformers are taken to be faster than the step. One calculator jumped between all these structures, which is the likely cause of any warning on its trajectory's energy.", "known_errors": ["Against 15 barriers of small molecules on Ru, Rh, Ir and NiAl, derived from measurements (three are those of functionals that match molecular beams, one of them RPBE), the mean absolute error was 0.41 eV (46% of the mean size) in rev-vdW-DF2, 0.50 (55%) in r²SCAN+rVV10, 0.35 (39%) in optB88-vdW and 0.16 (18%) in RPBE. On average rev-vdW-DF2 put the 7 from the gas 0.56 eV (77%) too low, the 5 splittings on the surface 0.29 eV (31%) too low and the 3 recombinations 0.28 eV (22%) too high. In rev-vdW-DF2, 29 differences between them of over 0.2 eV (0.87 on average) were 58% off, and 86% had the right sign. So rev-vdW-DF2 missed our pass mark (0.2 eV and 25%, with differences under 50% off and 85% right in sign). RPBE met it. Trends between faces are barely tested. No measured case had a halogen, a precursor or a large ligand, or was on Mo or a silicide.", "In all 26 whole reactions that were checked against tabulated enthalpies (of metal halides, carbonyls and RuO₄), all four methods put the way from the gaseous precursor to the film too far uphill, by a mean 1.6 to 1.9 eV a molecule (47% to 57% of the mean size). Their spread doesn't show this error, and how it's shared among the steps is unknown.", "A random 162 steps were searched again on PET-MAD alone, about three times as hard and from another seed. In rev-vdW-DF2 its top was over 0.1 eV lower (about 14% of a typical barrier) in 24, and that much higher in 11. Only 10 of the lower ones were converged saddles that lead to the products, and those were at most 0.5 eV lower.", "As a test of the program alone, VASP made r²SCAN+rVV10 single points on the same structures for 1099 steps of smaller fragments without spin. Its barriers differed from our DFT code's by a mean 0.004 eV (0.6% of their mean size), and by at most 0.03."], "outcome": "The top is a saddle that was converged on DFT's forces, with a negative curvature along its mode. DFT relaxations from its two sides gave the structures before and after it. Those could stop at 0.05 eV/Å, so either may be a shelf and no true minimum.", "top_above_the_reactants_eV": {"rev-vdW-DF2": 0.39, "r²SCAN+rVV10": 0.43, "optB88-vdW": 0.49, "RPBE": 0.98, "range": "0.59 eV, 103% of their mean size (0.10 eV without RPBE)"}, "reaction_energy_eV": {"rev-vdW-DF2": 0.02, "r²SCAN+rVV10": 0.08, "optB88-vdW": 0.09, "RPBE": 0.55, "range": "0.53 eV, 286% of their mean size (0.07 eV without RPBE)", "signs": "too near zero to tell"}, "rates": {"about": "By transition-state theory, at kT/h over the highest in free energy of the top and the two sides, with no tunnelling, diffusion or count of equivalent paths. Where two fragments meet, a constant is per site, and is to be multiplied by both coverages. The adsorbate's atoms vibrate harmonically on a rigid slab, with imaginary modes and those under 50 cm⁻¹ raised to that, which understates the entropy of what is loosely bound.", "°C": [200, 300, 400], "forward": {"rev-vdW-DF2_zero_point_change_to_the_top_eV": -0.15, "rev-vdW-DF2_prefactor_over_the_top_at_300_°C_per_s": "1.8e+12", "log10_rate_constant_per_s": {"rev-vdW-DF2": [9.7, 10.2, 10.6], "r²SCAN+rVV10": [9.2, 9.8, 10.2], "optB88-vdW": [8.5, 9.3, 9.8], "RPBE": [3.3, 4.9, 6.1], "range": [6.4, 5.3, 4.5], "range_without_RPBE": [1.2, 0.9, 0.8]}}, "backward": {"rev-vdW-DF2_zero_point_change_to_the_top_eV": -0.06, "rev-vdW-DF2_prefactor_over_the_top_at_300_°C_per_s": "7.3e+12", "log10_rate_constant_per_s": {"rev-vdW-DF2": [9.5, 10.1, 10.6], "r²SCAN+rVV10": [9.7, 10.3, 10.7], "optB88-vdW": [9.1, 9.8, 10.3], "RPBE": [8.8, 9.5, 10.0], "range": [0.9, 0.8, 0.7], "range_without_RPBE": [0.6, 0.5, 0.4]}}}, "in_rev-vdW-DF2": {"apart": {"MoH2(Cp)*": "Mo to 4 Mo; H to 2 Mo (×2)", "MoH2*": "Mo to 4 Mo; H to 1 Mo (×2)", "(Cp)*": "C to 2 Mo (×4); C to 1 Mo"}, "along_the_path": {"before": {"eV_against_the_top_on_the_structures_mesh": -0.15, "parting_Mo1–C4_Å": 2.48, "bonded": "Mo to 4 Mo; C to 2 Mo (×4); C to 1 Mo; H to 1 Mo (×2)"}, "top": {"eV_against_the_top_on_the_structures_mesh": 0.0, "parting_Mo1–C4_Å": 3.24, "bonded": "Mo to 4 Mo; C to 2 Mo (×4); C to 1 Mo; H to 1 Mo (×2)"}, "after": {"eV_against_the_top_on_the_structures_mesh": -0.01, "parting_Mo1–C4_Å": 3.44, "bonded": "Mo to 4 Mo; C to 2 Mo (×4); C to 1 Mo; H to 1 Mo (×2)"}}, "at_the_top": {"bonds_to_the_slab_Å": {"Mo1–Mo(s)": [2.45, 2.46, 2.58, 3.04], "C2–Mo(s)": [2.33, 2.63], "C4–Mo(s)": [2.21], "C6–Mo(s)": [2.32, 2.62], "C8–Mo(s)": [2.33, 2.5], "C10–Mo(s)": [2.31, 2.54], "H12–Mo(s)": [1.89], "H13–Mo(s)": [1.88]}, "own_bonds_Å": {"C2–C4": 1.47, "C4–C6": 1.46, "C6–C8": 1.5, "C2–C10": 1.5, "C8–C10": 1.49, "Mo1–H12": 1.89, "Mo1–H13": 2.0}, "bader_charge_e": -1.65, "bader_charges_e": {"Mo1": 0.26, "C2": -0.24, "C4": -0.2, "C6": -0.24, "C8": -0.28, "C10": -0.28}, "work_function_eV": {"clean": 4.84, "with_it": 4.05}, "d_band_centre_of_the_bonded_atoms_when_clean_eV": -0.21, "largest_move_of_a_slab_atom_Å": 0.27, "wavenumbers_cm-1": "43i 78 115 122 136 144 237 264 290 386 413 543 545 699 701 732 757 768 846 860 881 887 896 935 1002 1006 1097 1170 1200 1206 1265 1287 1324 1380 3006 3021 3031 3039 3047", "structure_Å": "Mo1 0.00 0.00 1.84; C2 -2.56 3.33 2.12; H3 -1.79 3.95 2.58; C4 -2.58 1.89 2.39; H5 -1.97 1.45 3.18; C6 -3.95 1.44 2.13; H7 -4.31 0.51 2.59; C8 -4.86 2.63 2.04; H9 -5.76 2.61 2.65; C10 -3.98 3.83 2.04; H11 -4.24 4.70 2.66; H12 0.55 1.80 1.98; H13 -0.84 -1.81 1.71; Mo(s) -2.11 1.51 0.26; Mo(s) -1.28 -1.07 0.05; Mo(s) 0.65 1.61 0.10; Mo(s) 1.58 -1.02 0.08; Mo(s) -2.99 4.14 -0.02; Mo(s) -4.83 1.54 -0.02; Mo(s) -5.67 4.08 0.16"}}, "run_times": ["a search for a fragment's poses with the learned potential PET-MAD (77 atoms): 481 s on 16 vCPUs (AMD EPYC).", "a search for a step's saddles with the learned potential PET-MAD (77 atoms): 2,989 s on 16 vCPUs (AMD EPYC).", "rev-vdW-DF2 search for a saddle and its ends in our DFT code, with the learned potential PET-MAD choosing the steps (77 atoms): 1,059 s on 16 vCPUs (AMD EPYC).", "rev-vdW-DF2 relaxation of a slab in our DFT code (64 atoms): 29 s on 16 vCPUs (AMD EPYC).", "rev-vdW-DF2 single point on a slab in our DFT code, with a search for lower electronic states, 3 runs (64 to 77 atoms): 20 to 427 s each on 16 vCPUs (AMD EPYC).", "r²SCAN+rVV10 single point on a slab in our DFT code, with a search for lower electronic states, 2 runs (64 to 77 atoms): 166 to 215 s each on 16 vCPUs (AMD EPYC).", "optB88-vdW single point on a slab in our DFT code, with a search for lower electronic states, 2 runs (64 to 77 atoms): 41 to 80 s each on 16 vCPUs (AMD EPYC).", "RPBE single point on a slab in our DFT code, with a search for lower electronic states, 2 runs (64 to 77 atoms): 45 to 57 s each on 16 vCPUs (AMD EPYC).", "searches for saddles and their ends with a learned potential, and not DFT (77 atoms): 22 s on one shared H100.", "rev-vdW-DF2 force constants of an adsorbate by finite differences in our DFT code, 3 runs (77 atoms): 498 to 608 s each on 16 vCPUs (AMD EPYC)."]}